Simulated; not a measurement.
{"formula": "Ba2GeSi3O10", "space_group": "P2_1", "property": "effective masses", "method": {"name": "r²SCAN without spin–orbit coupling or phonons, as the bare bands' conductivity masses, averaged over each edge's carriers at 300 K", "program": "The DFT code and BoltzTraP2 26.3.1", "known_error": "We have no test on bands as narrow as its holes', whose masses depend strongly on the functional, and whose real carriers often hop as small polarons, while in our tests the electrons' masses of 12 semiconductors were 8% off HSE06's."}, "notes": ["A carrier's mass is the harmonic mean over directions.", "The distance to the next band is the least at one k-point, among the states within 0.1 eV of the edge.", "Coordinates of k are in the reciprocal axes of the conventional cell.", "The remaining notes are on the crystal's structure and ground state.", "The gap in r²SCAN is typically 20 to 30% too narrow, by our tests."], "values": {"electron_mass_mₑ": 0.52, "electron_masses_by_direction_mₑ": {"at 28° from [10−1]": 0.51, "along b": 0.53, "along [101]": 0.53}, "electron_density_of_states_mass_mₑ": 0.52, "effective_density_of_conduction_states_at_300_K_per_cm3": 9.3e+18, "conduction_bottom_at": "Γ", "distance_to_the_next_conduction_band_eV": 0.58, "hole_mass_mₑ": 7.3, "hole_masses_by_direction_mₑ": {"along c": 3.4, "along b": 13, "normal to the bc plane": 24}, "hole_density_of_states_mass_mₑ": 7.9, "effective_density_of_valence_states_at_300_K_per_cm3": 5.6e+20, "valence_top_at": "zone-boundary point k = (0, 0, 0.5)", "distance_to_the_next_valence_band_eV": 0.0}, "structure": {"cell": {"a": 4.652, "b": 13.674, "c": 7.772, "beta": 90.14}, "sites": [["Ba", "2a", 0.0354, 0, 0.0022], ["Ba", "2a", 0.4606, 0.9133, 0.4984], ["Ge", "2a", 0.3893, 0.6405, 0.2963], ["Si", "2a", 0.1136, 0.277, 0.8048], ["Si", "2a", 0.1163, 0.2742, 0.204], ["Si", "2a", 0.3828, 0.641, 0.7064], ["O", "2a", 0.0064, 0.8693, 0.7071], ["O", "2a", 0.0238, 0.8714, 0.2782], ["O", "2a", 0.0751, 0.6759, 0.1862], ["O", "2a", 0.0935, 0.6781, 0.8073], ["O", "2a", 0.2105, 0.2987, 0.0046], ["O", "2a", 0.2808, 0.6159, 0.5088], ["O", "2a", 0.407, 0.237, 0.3045], ["O", "2a", 0.4041, 0.248, 0.6961], ["O", "2a", 0.4826, 0.0355, 0.7904], ["O", "2a", 0.493, 0.0454, 0.2066]], "relaxed_in": "r²SCAN", "starting_structure": "a calculated one from the Materials Project"}, "ground_state": {"method": "r²SCAN", "program": "dft", "energy_above_hull_meV_per_atom": 17, "magnetic_order": "none"}, "run_times": {"this_property": ["r²SCAN single point with band energies, 6 runs (32 atoms, 20 k-points): from 22 s (bands at 35 k-points) to 3.0 min (bands at 320 k-points) on 16 vCPUs (AMD EPYC), summing to 8.5 min.", "BoltzTraP2, band interpolation and Boltzmann transport (32 atoms, 13 bands, 521 irreducible k-points): 14 s on 4 vCPUs (Intel Xeon).", "Together these used 2.3 vCPU-hours."]}}